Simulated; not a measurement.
{"material": "amorphous SiO₂/largely crystalline HfO₂ with an oxide layer of 50% Pr and 50% Zr", "family": "dipole layers between amorphous silica and largely crystalline hafnia", "design": {"dopant": "Zr", "codopant": "Pr", "share": 50}, "added_cations_1e14_per_cm2": {"Pr": 3.63, "Zr": 3.63}, "method": "Learned potentials made this structure. NEP89 quenched the two films, and PET-MAD relaxed them, and then, with every mass set to 25 u, melted the middle of the stack at 5000 K, held it at 3200 K for 4.5 ps, cooled it to 1400 K in 9 ps and then to 100 K, and relaxed it. r²SCAN in our DFT code at 500 eV (PAW, Γ point, dipole correction) then relaxed it for up to 12 steps, towards 0.12 eV/Å. Atoms tagged 0 stayed where the potentials put them, and those tagged 2 moved as one body. The undoped stacks' and crystalline oxides' values were calculated beforehand in our DFT code, with the same PAW files. A threshold shift is the vacuum step of a blank, which is the same stack with a layer of HfO₂, less this stack's. The learned potential is poor for open 4f shells, so it melted La in place of Pr, and only the DFT relaxation tells the two apart. There Pr is trivalent, with its 4f electrons held in the core, so their levels are left out of the gap.", "check_against_measurements": "This method missed its check: for six elements, differences between mean shifts were 0.32 V off, where 0.25 was allowed and predicting no change gives 0.44. That supports a large change's direction, and not its size. The other quantities are unchecked. No measured shift was compared for Pr. No measured shift was compared for Zr.", "limits": "There is no silicon channel, gate metal or fixed charge, and the layer was put at the interface by hand. The potentials have no explicit long-range electrostatics. PET-MAD's energies favour large dipoles more than r²SCAN's do, so it probably exaggerates differences between layers. The slab's free faces can set its gap. The melt's height is fixed by an assumed volume for each oxide, which the added thickness mostly repeats.", "note": "This is one small glass. Its step scatters from glass to glass by 0.6 to 1.2 V, depending on the layer, so only the mean of many is a prediction. A state's shares are as our DFT code divides it among the atoms, and another division would give other shares.", "caution": "Some of these results are doubtful; see the notes after them.", "zero_of_the_shifts": "The blank only adds HfO₂ to HfO₂, which should shift nothing, yet its vacuum step lies 0.26 ± 0.05 V from that of the stack with no layer, for an unknown cause. So the zero of these shifts is unsure by about that much, and those from the blank were mostly more negative than the measured ones.", "threshold_shift_of_all_cells_V": {"mean": -0.477, "standard_error": 0.066, "cells": 127, "mean_from_the_stack_with_no_layer": -0.214}, "r2SCAN": {"vacuum_step_hafnia_less_silica_eV": -0.898, "slab_gap_eV": 4.052, "highest_filled_state_shares": {"O": 0.95, "Si": 0.0, "Hf": 0.05, "Zr": 0.0, "Pr": 0.0}, "lowest_empty_state_shares": {"O": 0.46, "Si": 0.04, "Hf": 0.07, "Zr": 0.18, "Pr": 0.26}, "threshold_shift_V": -0.959, "largest_force_left_eV_per_angstrom": 0.118, "dopants": {"Pr": {"effective_coordination_number": 5.44, "oxygen_bond_angstrom": 2.436, "share_of_its_oxygens_on_Si": 0.32, "share_of_its_oxygens_on_Hf": 0.68}, "Zr": {"effective_coordination_number": 4.65, "oxygen_bond_angstrom": 2.045, "share_of_its_oxygens_on_Si": 0.21, "share_of_its_oxygens_on_Hf": 0.74}}, "Si_O_Si_bridges": 43, "oxygens_on_one_Si": 10, "O_O_bonds": 0}, "structure_from_the_learned_potentials": {"cell_angstrom": [10.5, 10.5, 30.0], "elements": "O O Si O Si O O O O O Si Si O O O O O O O Si O O Si O O O O O Si O O O O Si O Si O Si O O Si O O O Si O O O Si O Si Si Si Si Si O O O O O O O O O Si Si Si Si O Si O Si Hf O O O Hf Hf O O O O O O Hf Hf O O O O O O O O O O O O O O O Hf Hf O O Hf Hf O O Hf Hf O O O Hf O O Hf Hf Hf O Hf O O O O O Hf O O Hf Hf O Hf O O O O Hf Hf O O Hf Hf Zr O O O O O O Pr O O O Zr O O Pr Zr O Pr Pr O O Zr", "tags": "0001001101111000001110110011010100000101011001001011111111001111100000001122122121212221211112212222221121111222212211221121211222112111121211121111111111111111111111", "positions_angstrom": [[3.497, 2.172, 6.592], [4.709, 10.22, 8.918], [0.591, 2.062, 8.953], [7.446, 2.546, 9.736], [2.102, 1.363, 6.602], [1.678, 7.81, 5.494], [0.863, 2.096, 10.532], [3.092, 3.499, 11.26], [9.574, 1.588, 8.61], [8.839, 0.625, 10.886], [6.945, 4.035, 10.041], [10.187, 6.285, 12.555], [5.71, 3.996, 11.066], [1.025, 2.388, 5.936], [9.637, 4.157, 6.684], [4.038, 8.484, 6.146], [7.383, 0.137, 8.561], [5.687, 0.768, 6.752], [5.041, 8.262, 10.733], [4.27, 4.542, 11.564], [10.054, 6.508, 10.915], [10.448, 8.305, 9.227], [4.611, 0.999, 9.924], [8.182, 4.925, 10.571], [1.365, 6.654, 7.874], [8.922, 6.267, 8.305], [7.616, 7.513, 10.549], [2.382, 7.967, 10.184], [2.509, 8.99, 6.252], [6.641, 9.368, 12.38], [2.26, 10.498, 5.726], [3.151, 0.984, 10.59], [4.19, 7.248, 8.522], [8.236, 1.189, 9.429], [9.948, 6.637, 5.959], [6.011, 10.142, 7.893], [7.526, 5.428, 6.265], [3.912, 7.333, 10.089], [5.747, 3.474, 6.666], [7.551, 1.129, 13.113], [4.978, 2.168, 7.206], [8.796, 6.844, 13.118], [0.201, 4.859, 13.116], [4.911, 2.234, 8.849], [9.001, 5.64, 6.813], [5.913, 6.873, 12.658], [5.216, 6.1, 6.626], [1.629, 1.094, 8.15], [9.815, 3.769, 13.944], [0.963, 3.523, 8.313], [4.948, 6.23, 13.829], [8.692, 6.357, 9.954], [6.158, 0.422, 12.658], [2.27, 2.116, 11.373], [6.394, 7.976, 11.59], [3.87, 5.889, 10.768], [4.388, 4.827, 13.155], [0.884, 7.336, 12.928], [6.573, 4.87, 8.719], [2.074, 9.091, 7.804], [5.172, 0.849, 13.864], [5.66, 0.941, 11.168], [10.077, 0.064, 13.103], [9.525, 2.643, 12.805], [9.038, 1.14, 12.486], [6.244, 4.941, 7.112], [4.938, 7.596, 7.154], [1.471, 7.997, 8.8], [6.199, 8.6, 7.426], [1.042, 6.544, 6.275], [1.518, 5.007, 5.991], [0.704, 3.779, 6.711], [10.099, 8.837, 20.262], [1.395, 3.048, 19.355], [6.384, 6.404, 22.691], [9.884, 3.88, 22.501], [6.141, 3.85, 20.368], [8.134, 5.288, 22.983], [8.13, 9.167, 24.437], [9.399, 1.965, 20.252], [6.384, 3.879, 22.499], [5.018, 7.048, 17.339], [2.884, 6.403, 22.693], [3.45, 10.136, 18.588], [4.633, 5.289, 22.983], [1.132, 0.041, 22.969], [8.137, 6.728, 24.503], [7.848, 7.557, 20.038], [9.883, 1.16, 22.683], [3.702, 7.031, 14.464], [8.483, 1.631, 17.292], [9.561, 9.817, 18.654], [4.625, 5.058, 20.916], [4.631, 9.168, 24.441], [4.634, 6.728, 24.506], [4.271, 2.856, 19.617], [6.381, 9.131, 22.488], [4.632, 3.914, 24.452], [9.884, 6.406, 22.681], [4.632, 1.472, 24.498], [9.884, 9.134, 22.486], [6.384, 7.878, 24.074], [1.434, 6.778, 18.07], [6.652, 2.043, 19.678], [2.884, 9.129, 22.487], [8.183, 6.796, 15.055], [8.239, 0.84, 19.218], [1.069, 10.148, 20.85], [2.667, 5.322, 18.612], [1.133, 5.288, 22.982], [9.884, 7.876, 24.068], [1.134, 3.915, 24.454], [1.133, 1.472, 24.5], [2.914, 1.834, 15.528], [2.884, 7.877, 24.074], [2.883, 1.155, 22.682], [5.15, 1.003, 16.97], [4.903, 0.996, 19.036], [9.884, 2.622, 24.081], [6.383, 2.621, 24.08], [6.416, 4.914, 18.718], [2.961, 9.221, 20.321], [8.132, 3.914, 24.456], [1.074, 5.088, 20.919], [2.882, 3.879, 22.498], [4.137, 3.999, 16.365], [4.536, 7.968, 20.285], [4.632, 0.039, 22.967], [1.129, 6.727, 24.503], [6.383, 1.156, 22.685], [8.287, 5.964, 18.902], [2.822, 4.222, 20.266], [8.133, 1.472, 24.502], [1.598, 7.416, 14.988], [7.884, 5.744, 16.862], [8.183, 4.79, 20.656], [10.005, 7.001, 18.707], [1.132, 9.167, 24.44], [10.151, 3.706, 20.252], [8.133, 0.042, 22.968], [0.374, 0.558, 16.002], [4.674, 0.031, 20.86], [5.629, 5.264, 16.852], [2.883, 2.621, 24.077], [4.929, 2.218, 15.506], [6.087, 5.929, 14.944], [10.049, 7.672, 15.451], [8.554, 4.527, 14.619], [6.603, 3.354, 16.13], [2.214, 9.309, 14.444], [2.178, 8.141, 16.843], [9.125, 9.816, 16.305], [10.422, 3.151, 15.333], [7.349, 8.474, 15.53], [1.345, 5.737, 16.243], [1.586, 0.647, 14.542], [1.926, 1.708, 12.842], [8.183, 10.093, 20.878], [1.865, 3.512, 16.937], [6.311, 8.79, 20.408], [6.446, 10.043, 18.804], [0.23, 9.016, 11.388], [4.431, 8.941, 16.559], [9.483, 4.245, 18.346], [1.511, 7.928, 19.79], [8.558, 3.509, 16.57]]}, "structure_after_r2SCAN": {"cell_angstrom": [10.5, 10.5, 30.0], "elements": "O O Si O Si O O O O O Si Si O O O O O O O Si O O Si O O O O O Si O O O O Si O Si O Si O O Si O O O Si O O O Si O Si Si Si Si Si O O O O O O O O O Si Si Si Si O Si O Si Hf O O O Hf Hf O O O O O O Hf Hf O O O O O O O O O O O O O O O Hf Hf O O Hf Hf O O Hf Hf O O O Hf O O Hf Hf Hf O Hf O O O O O Hf O O Hf Hf O Hf O O O O Hf Hf O O Hf Hf Zr O O O O O O Pr O O O Zr O O Pr Zr O Pr Pr O O Zr", "tags": "0001001101111000001110110011010100000101011001001011111111001111100000001122122121212221211112212222221121111222212211221121211222112111121211121111111111111111111111", "positions_angstrom": [[3.497, 2.172, 6.592], [4.709, 10.22, 8.918], [0.591, 2.062, 8.953], [7.444, 2.538, 9.73], [2.102, 1.363, 6.602], [1.678, 7.81, 5.494], [0.87, 2.074, 10.521], [3.064, 3.468, 11.213], [9.574, 1.588, 8.61], [8.761, 0.498, 10.828], [6.943, 4.02, 10.036], [10.402, 5.874, 12.349], [5.69, 3.957, 11.039], [1.025, 2.388, 5.936], [9.637, 4.157, 6.684], [4.038, 8.484, 6.146], [7.383, 0.137, 8.561], [5.687, 0.768, 6.752], [5.098, 8.158, 10.737], [4.24, 4.505, 11.503], [10.213, 6.271, 10.755], [10.448, 8.305, 9.227], [4.621, 0.991, 9.918], [8.192, 4.884, 10.57], [1.365, 6.654, 7.874], [8.922, 6.267, 8.305], [7.735, 7.453, 10.515], [2.409, 7.961, 10.18], [2.509, 8.99, 6.252], [6.761, 9.222, 12.303], [2.26, 10.498, 5.726], [3.186, 0.964, 10.638], [4.19, 7.248, 8.522], [8.236, 1.189, 9.429], [9.948, 6.637, 5.959], [6.011, 10.142, 7.893], [7.526, 5.428, 6.265], [3.92, 7.303, 10.08], [5.747, 3.474, 6.666], [7.521, 0.964, 13.118], [4.978, 2.168, 7.206], [9.066, 6.51, 12.979], [0.376, 4.42, 12.833], [4.911, 2.234, 8.849], [9.001, 5.64, 6.813], [6.113, 6.693, 12.57], [5.216, 6.1, 6.626], [1.629, 1.094, 8.15], [9.992, 3.41, 13.737], [0.963, 3.523, 8.313], [5.144, 6.081, 13.741], [8.769, 6.284, 9.93], [6.182, 0.232, 12.551], [2.255, 2.086, 11.373], [6.49, 7.846, 11.516], [3.849, 5.84, 10.699], [4.343, 4.814, 13.084], [1.172, 6.799, 12.745], [6.573, 4.87, 8.719], [2.074, 9.091, 7.804], [5.102, 0.484, 13.706], [5.724, 0.856, 11.107], [10.001, -0.174, 13.053], [9.497, 2.392, 12.6], [8.978, 0.899, 12.407], [6.244, 4.941, 7.112], [4.938, 7.596, 7.154], [1.471, 7.997, 8.8], [6.199, 8.6, 7.426], [1.042, 6.544, 6.275], [1.518, 5.007, 5.991], [0.704, 3.779, 6.711], [10.448, 8.242, 19.974], [1.75, 2.495, 19.007], [6.75, 5.723, 22.418], [10.25, 3.2, 22.229], [6.493, 3.217, 20.108], [8.5, 4.608, 22.711], [8.496, 8.487, 24.164], [9.833, 1.327, 19.949], [6.75, 3.198, 22.227], [5.276, 6.462, 17.303], [3.25, 5.722, 22.42], [3.841, 9.502, 18.34], [4.999, 4.608, 22.71], [1.498, -0.64, 22.696], [8.503, 6.048, 24.231], [8.177, 6.937, 19.791], [10.249, 0.479, 22.41], [4.045, 7.07, 14.393], [8.668, 1.112, 17.063], [9.85, 9.206, 18.347], [4.985, 4.434, 20.626], [4.997, 8.488, 24.168], [5.0, 6.047, 24.234], [4.624, 2.263, 19.323], [6.747, 8.451, 22.215], [4.998, 3.234, 24.18], [10.25, 5.725, 22.409], [4.997, 0.792, 24.225], [10.25, 8.454, 22.213], [6.75, 7.197, 23.801], [1.786, 6.336, 17.75], [6.985, 1.375, 19.529], [3.25, 8.448, 22.214], [8.389, 6.391, 14.9], [8.581, 0.248, 18.996], [1.42, 9.53, 20.573], [2.921, 4.807, 18.313], [1.498, 4.608, 22.709], [10.25, 7.196, 23.796], [1.5, 3.234, 24.181], [1.499, 0.791, 24.227], [3.081, 1.365, 15.446], [3.25, 7.197, 23.802], [3.248, 0.475, 22.409], [5.461, 0.454, 16.738], [5.248, 0.396, 18.793], [10.249, 1.941, 23.809], [6.749, 1.941, 23.807], [6.832, 4.2, 18.425], [3.33, 8.603, 20.07], [8.498, 3.234, 24.183], [1.433, 4.441, 20.653], [3.248, 3.198, 22.226], [4.35, 3.541, 16.195], [4.882, 7.341, 20.066], [4.998, -0.641, 22.695], [1.494, 6.047, 24.231], [6.749, 0.475, 22.413], [8.645, 5.386, 18.665], [3.177, 3.658, 19.945], [8.499, 0.792, 24.229], [1.798, 7.16, 14.763], [8.14, 5.317, 16.672], [8.555, 4.156, 20.394], [10.372, 6.413, 18.473], [1.498, 8.487, 24.167], [10.503, 3.098, 19.974], [8.499, -0.638, 22.696], [0.606, 0.145, 15.92], [5.046, -0.6, 20.596], [5.88, 4.751, 16.679], [3.249, 1.941, 23.805], [5.093, 1.759, 15.377], [6.257, 5.544, 14.791], [10.228, 7.342, 15.278], [8.811, 4.22, 14.485], [6.832, 2.876, 15.849], [1.922, 9.021, 13.776], [2.476, 7.804, 16.547], [9.28, 9.415, 16.081], [10.6, 2.661, 15.067], [7.425, 8.024, 15.402], [1.603, 5.39, 15.897], [1.648, 0.388, 14.382], [1.878, 1.728, 12.853], [8.547, 9.462, 20.597], [2.033, 3.115, 16.689], [6.642, 8.173, 20.134], [6.78, 9.412, 18.493], [0.386, 8.701, 11.588], [4.954, 8.423, 16.382], [9.836, 3.67, 18.043], [1.88, 7.346, 19.512], [8.763, 2.994, 16.352]]}, "notes_on_the_results": {"known_limit": "Where our DFT code holds a lanthanide's 4f shell in the core, it uses pslibrary's PAW files with an added f projector. That projector was set by agreement with VASP, so a repeat in VASP isn't wholly independent. "}, "run_times": ["melt and quench of 2 cells with the learned potential PET-MAD, 64 runs (166 atoms): 2,256 to 5,454 s each on 4 vCPUs (AMD EPYC, Intel Xeon).", "r²SCAN relaxation in our DFT code, 128 runs (166 atoms): 138 to 1,035 s each on 16 vCPUs (AMD EPYC, Intel Xeon).", "HSE06 single point in our DFT code, 4 runs (166 atoms): 427 to 1,024 s each on 16 vCPUs (AMD EPYC, Intel Xeon)."]}